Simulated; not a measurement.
{"formula": "TlAcI", "space_group": "P-3m1", "property": "relaxed structure and formation energy", "method": {"name": "r²SCAN+rVV10", "program": "our DFT code", "known_error": "On layered crystals in our tests, it missed measured formation enthalpies by 0.08 eV per atom and volumes by 1.9% on average."}, "notes": ["A learned potential took the relaxation's first steps, and DFT finished it. No distortion of lower symmetry was looked for, except any that an order of spins or orbitals brings, so the crystal may be unstable against one.", "The values with spin–orbit coupling rest on a further run, with no atom moved. All the others leave it out. In our tests on six compounds, our DFT code and VASP differed by 0.01 eV per atom on average in the coupling's effect on the formation energy.", "The hull is built from a list of measured and predicted phases of these elements, in the same method. Most of those were relaxed by a learned potential and then loosely by DFT, which in a few left the potential's cell as it was.", "Without spin–orbit coupling, which lowers free atoms of Tl, Pb, Bi and Po, the cohesive energy is too high.", "The formation energy is relative to hcp Tl, fcc Ac and solid I₂.", "Actinium has no stable isotope, so this crystal is radioactive.", "With spin–orbit coupling a gap in r²SCAN+rVV10 is usually too narrow, so it needn't be nearer the real one than the gap without."], "caution": "Some of these results are doubtful; see the notes after them.", "structure": {"cell": {"a": 4.813, "c": 11.821}, "sites": [["Tl", "2d", "1/3", "2/3", 0.0456], ["Ac", "2c", 0, 0, 0.193], ["I", "2d", "1/3", "2/3", 0.6364]], "relaxed_in": "r²SCAN+rVV10", "before_relaxation": {"source": "a calculated one from the Open Quantum Materials Database", "space_group": "C2/m", "cell": {"a": 8.45, "b": 4.879, "c": 12.331, "beta": 91.45}, "sites": [["Tl", "4i", 0.165, 0, 0.4549], ["Ac", "4i", 0.4931, 0, 0.3153], ["I", "4i", 0.1794, 0, 0.8457]]}}, "values": {"formation_energy_eV_per_atom": -1.114, "energy_above_hull_meV_per_atom": 0, "cohesive_energy_eV_per_atom": 3.66, "band_gap_eV": 0.47, "gap_is_direct": false, "least_direct_gap_eV": 0.52, "density_g_per_cm3": 7.82, "volume_Å3_per_atom": 39.53, "magnetic_order": "none", "formation_energy_with_spin_orbit_eV_per_atom": -1.136, "band_gap_with_spin_orbit_eV": 0.34, "least_direct_gap_with_spin_orbit_eV": 0.35, "dimensions_of_bonding": 2, "is_polar": false, "nearest_neighbours_Å": {"Tl–Tl": 2.98, "Tl–Ac": 3.28, "Ac–I": 3.43}, "neighbours": {"Tl": "3 Tl at 2.98 Å and 3 Ac at 3.28 Å", "Ac": "3 Tl at 3.28 Å and 3 I at 3.43 Å", "I": "3 Ac at 3.43 Å [IAc₃ trigonal pyramid]"}, "lowest_mixture_of_other_formulas": [{"formula": "AcI3", "space_group": "P6_3/m", "share_of_atoms": 0.444, "formation_energy_eV_per_atom": -1.845, "structure_is_by_analogy": true}, {"formula": "Ac3Tl5", "space_group": "Cmcm", "share_of_atoms": 0.444, "formation_energy_eV_per_atom": -0.523, "structure_is_by_analogy": true}, {"formula": "AcTl", "space_group": "Cmcm", "share_of_atoms": 0.111, "formation_energy_eV_per_atom": -0.51, "structure_is_by_analogy": true}], "energy_above_that_mixture_meV_per_atom": -5}, "notes_on_the_results": {"notes": ["With a gap as narrow as this crystal's, r²SCAN+rVV10 can put the wrong valley lowest, as it does in Ge.", "The crystal's relaxation began in space group C2/m with 6 atoms in the primitive cell, and ended within 0.03 Å of the higher symmetry of space group P-3m1.", "Through its 3 I, Ac shares corners with 6 Ac (Ac–I–Ac 89°). That count leaves out Tl.", "The strongest bonds, judged by their lengths, form layers, and the shortest contact between those is I–I at 4.26 Å.", "Another structure of this formula, one from Alexandria in space group R-3m, is level with the crystal, and has nearly the same volume.", "No moments survive from a start with parallel spins.", "The band gap is indirect, from A to M. The least direct gap lies at A.", "Spin–orbit coupling changes the gap by at most a third, and on average narrows the direct gaps by under a third of the least one, so the bands are taken not to be inverted by it.", "In r²SCAN+rVV10, a gap as narrow as this crystal's is often half the real one, or less."]}, "run_times": {"relaxation_and_ground_state": ["The learned potential PET-MAD, first guess at the structure, which DFT may not use (6 atoms): 16 s on 4 vCPUs (Intel Xeon).", "Our DFT code, r²SCAN+rVV10 single point, 3 runs (6 atoms): from 44 s (50 k-points) to 69 s (192 k-points) on 4 vCPUs (Intel Xeon), summing to 3.0 min.", "Our DFT code, r²SCAN+rVV10 relaxation, 2 runs (6 atoms): 67 s (192 k-points, 7 steps) and 1.8 min (72 k-points, 11 steps) on 16 vCPUs (Intel Xeon).", "Our DFT code, r²SCAN+rVV10 single point with band energies (6 atoms, 128 k-points, bands at 165 k-points): 25 s on 16 vCPUs (Intel Xeon).", "Our DFT code, r²SCAN+rVV10 single point with band energies, 2 runs (6 atoms, 128 k-points): 50 s (bands at 15 k-points) and 88 s (bands at 43 k-points) on 4 vCPUs (Intel Xeon).", "Our DFT code, r²SCAN+rVV10+SOC single point with band energies, 2 runs (6 atoms, 50 k-points): 62 s (bands at 10 k-points) and 9.2 min (with a search for the band edges over many further k-points) on 16 vCPUs (Intel Xeon).", "Together these used 4.0 vCPU-hours."]}}